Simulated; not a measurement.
{"formula": "K2Ca(CO3)2", "space_group": "R-3m", "property": "formation and cohesive energy", "units": {"formation energy": "eV per atom", "cohesive energy": "eV per atom"}, "notes": ["The measured volume is a single paper's, mostly at room temperature, and other papers' can differ from it by 1 or 2%.", "These energies are for 0 K, without zero-point motion, and without spin–orbit coupling unless their method names it.", "The starting structure is a measured one from the Crystallography Open Database, with 11 atoms in the primitive cell.", "A method without structure_from relaxed the crystal itself. Its time sums all of its runs on this crystal, with any search of magnetic orders. A method with structure_from starts from that ground state, whose runs its time leaves out, and so does one with relaxed_again_from, which then relaxes the crystal by its own method. Runs on elements and free atoms, which many crystals share, are mostly left out too. Machines differ, so like runs' times can differ severalfold. K-points are counted before symmetry."], "calculated": {"the local density approximation": [{"method": "LDA", "program": "our DFT code", "notes": ["Its PAW files were made for PBE, and in tests two programs' LDA formation energies typically differed by 0.01 eV per atom, and by 0.02 in oxides."], "values": {"formation energy": -2.311}, "volume_above_measured_percent": -7.5, "vCPU_hours": 0.023, "longest_run": "Our DFT code, LDA relaxation (11 atoms, 108 k-points, 8 steps): 5 s on 4 vCPUs (AMD EPYC)"}], "GGAs": [{"method": "BLYP", "program": "our DFT code", "values": {"formation energy": -2.068}, "volume_above_measured_percent": 7.8, "vCPU_hours": 0.024, "longest_run": "Our DFT code, BLYP relaxation (11 atoms, 108 k-points, 8 steps): 6 s on 4 vCPUs (AMD EPYC)"}, {"method": "PBE", "program": "our DFT code", "values": {"formation energy": -2.019}, "volume_above_measured_percent": 4.5, "vCPU_hours": 0.023, "longest_run": "Our DFT code, PBE relaxation (11 atoms, 108 k-points, 7 steps): 5 s on 4 vCPUs (AMD EPYC)"}, {"method": "PBEsol", "program": "our DFT code", "values": {"formation energy": -2.088}, "volume_above_measured_percent": -1.4, "vCPU_hours": 0.024, "longest_run": "Our DFT code, PBEsol single point with band energies (11 atoms, 108 k-points, bands at 60 k-points): 6 s on 4 vCPUs (AMD EPYC)"}, {"method": "revPBE", "program": "our DFT code", "values": {"formation energy": -1.904}, "volume_above_measured_percent": 11.6, "vCPU_hours": 0.029, "longest_run": "Our DFT code, revPBE relaxation (11 atoms, 108 k-points, 9 steps): 6 s on 4 vCPUs (AMD EPYC)"}, {"method": "RPBE", "program": "our DFT code", "values": {"formation energy": -1.901}, "volume_above_measured_percent": 13.1, "vCPU_hours": 0.032, "longest_run": "Our DFT code, RPBE relaxation (11 atoms, 108 k-points, 9 steps): 7 s on 4 vCPUs (AMD EPYC)"}], "GGAs with dispersion forces": [{"method": "BEEF-vdW", "program": "VASP 6.6.1", "values": {"formation energy": -2.06}, "volume_above_measured_percent": 6.3}, {"method": "optB86b-vdW", "program": "VASP 6.6.1", "values": {"formation energy": -2.163}, "volume_above_measured_percent": -1.3}, {"method": "optB88-vdW", "program": "VASP 6.6.1", "values": {"formation energy": -2.212}, "volume_above_measured_percent": -1.2}, {"method": "PBE+D3", "program": "our DFT code", "values": {"formation energy": -2.092}, "volume_above_measured_percent": 0.4, "vCPU_hours": 0.024, "longest_run": "Our DFT code, PBE+D3 relaxation (11 atoms, 108 k-points, 7 steps): 5 s on 4 vCPUs (AMD EPYC)"}, {"method": "rev-vdW-DF2", "program": "VASP 6.6.1", "values": {"formation energy": -2.145}, "volume_above_measured_percent": -0.9}, {"method": "revPBE+D3", "program": "our DFT code", "values": {"formation energy": -2.038}, "volume_above_measured_percent": 2.0, "vCPU_hours": 0.026, "longest_run": "Our DFT code, revPBE+D3 single point (11 atoms, 108 k-points, spin-polarised): 5 s on 4 vCPUs (AMD EPYC)"}, {"method": "rVV10", "program": "VASP 6.6.1", "values": {"formation energy": -2.154}, "volume_above_measured_percent": -0.5}, {"method": "vdW-DF-cx", "program": "VASP 6.6.1", "values": {"formation energy": -2.117}, "volume_above_measured_percent": -1.0}, {"method": "vdW-DF2", "program": "VASP 6.6.1", "values": {"formation energy": -2.207}, "volume_above_measured_percent": 4.0}, {"method": "vdW-DF3-opt2", "program": "VASP 6.6.1", "values": {"formation energy": -2.173}, "volume_above_measured_percent": -2.0}], "meta-GGAs": [{"method": "LAK", "program": "VASP 6.6.1", "values": {"formation energy": -2.207}, "volume_above_measured_percent": -1.5}, {"method": "MS2", "program": "VASP 6.6.1", "values": {"formation energy": -2.046}, "volume_above_measured_percent": -0.1}, {"method": "revTPSS", "program": "VASP 6.6.1", "notes": ["In our tests this functional took one or more elements, which it isn't run on, to energies that seem too low by over 0.1 eV per atom. A compound could do the same."], "values": {"formation energy": -2.009}, "volume_above_measured_percent": 1.9}, {"method": "r²SCAN", "program": "our DFT code", "values": {"formation energy": -2.175, "cohesive energy": 5.45}, "volume_above_measured_percent": -0.9, "vCPU_hours": 0.047, "longest_run": "Our DFT code, r²SCAN single point (11 atoms, 108 k-points, spin-polarised): 10 s on 4 vCPUs (AMD EPYC)"}, {"method": "r²SCAN", "program": "VASP 6.6.1", "values": {"formation energy": -2.176, "cohesive energy": 5.44}, "volume_above_measured_percent": -1.0}, {"method": "r²SCAN+D3", "program": "our DFT code", "values": {"formation energy": -2.212}, "volume_above_measured_percent": -2.5, "vCPU_hours": 0.03, "longest_run": "Our DFT code, r²SCAN+D3 relaxation (11 atoms, 108 k-points, 8 steps): 7 s on 4 vCPUs (AMD EPYC)"}, {"method": "r²SCAN+D4", "program": "our DFT code", "values": {"formation energy": -2.196}, "volume_above_measured_percent": -1.9, "vCPU_hours": 0.029, "longest_run": "Our DFT code, r²SCAN+D4 relaxation (11 atoms, 108 k-points, 7 steps): 6 s on 4 vCPUs (AMD EPYC)"}, {"method": "r²SCAN+rVV10", "program": "our DFT code", "values": {"formation energy": -2.219, "cohesive energy": 5.54}, "volume_above_measured_percent": -3.0, "vCPU_hours": 0.031, "longest_run": "Our DFT code, r²SCAN+rVV10 relaxation (11 atoms, 108 k-points, 8 steps): 7 s on 4 vCPUs (AMD EPYC)"}, {"method": "SCAN", "program": "VASP 6.6.1", "values": {"formation energy": -2.209}, "volume_above_measured_percent": -2.2}], "hybrid functionals": [{"method": "B3LYP", "program": "our DFT code", "values": {"formation energy": -2.162}, "volume_above_measured_percent": 3.9, "vCPU_hours": 0.14, "longest_run": "Our DFT code, B3LYP relaxation (11 atoms, 25 k-points, 7 steps): 14 s on 16 vCPUs (AMD EPYC)"}, {"method": "HSE06", "program": "our DFT code", "values": {"formation energy": -2.08}, "volume_above_measured_percent": 1.7, "vCPU_hours": 0.16, "longest_run": "Our DFT code, HSE06 relaxation (11 atoms, 25 k-points, 7 steps): 15 s on 16 vCPUs (AMD EPYC)"}, {"method": "HSE06+D3", "program": "our DFT code", "values": {"formation energy": -2.168}, "volume_above_measured_percent": -2.9, "vCPU_hours": 0.11, "longest_run": "Our DFT code, HSE06+D3 relaxation (11 atoms, 25 k-points, 6 steps): 10 s on 16 vCPUs (AMD EPYC)"}, {"method": "HSEsol", "program": "our DFT code", "values": {"formation energy": -2.144}, "volume_above_measured_percent": -2.6, "vCPU_hours": 0.27, "longest_run": "Our DFT code, HSEsol relaxation (11 atoms, 25 k-points, 6 steps): 33 s on 16 vCPUs (AMD EPYC)"}, {"method": "PBE0", "program": "our DFT code", "values": {"formation energy": -2.09}, "volume_above_measured_percent": 1.5, "vCPU_hours": 0.14, "longest_run": "Our DFT code, PBE0 relaxation (11 atoms, 25 k-points, 7 steps): 13 s on 16 vCPUs (AMD EPYC)"}, {"method": "r²SCAN0", "program": "our DFT code", "values": {"formation energy": -2.196}, "volume_above_measured_percent": -1.9, "vCPU_hours": 0.14, "longest_run": "Our DFT code, r²SCAN0 relaxation (11 atoms, 25 k-points, 7 steps): 14 s on 16 vCPUs (AMD EPYC)"}, {"method": "r²SCANh", "program": "our DFT code", "values": {"formation energy": -2.184}, "volume_above_measured_percent": -1.2, "vCPU_hours": 0.13, "longest_run": "Our DFT code, r²SCANh relaxation (11 atoms, 25 k-points, 5 steps): 11 s on 16 vCPUs (AMD EPYC)"}]}, "without_a_value": [{"methods": ["AM05 in VASP"], "why": "It ran, and gave no value of this that we count. Its report says: Elemental C couldn't be calculated in AM05, so there is no formation energy."}, {"methods": ["OFR2 in VASP"], "why": "Our set-up doesn't run it."}]}